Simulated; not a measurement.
{"formula": "Ba4TiP4", "space_group": "P4_2/nmc", "property": "orbital make-up of the electronic states", "method": {"name": "r²SCAN+rVV10, with Löwdin's projections of the states", "program": "our DFT code", "known_error": "In our tests on 61 crystals, our DFT code and VASP agreed within 0.05 eV on a centre and 1 point on a share nine times in ten, but another choice of orbitals often changes a share by 10 to 60% of itself, and typically moves a centre by 0.1 eV, or by 0.3 for an early metal's d and 0.7 for a metal's p."}, "notes": ["Our DFT code projects the states on free atoms' orbitals, made orthogonal by Löwdin's method, and our own script averages over energy, so counts and shares are approximate.", "A shell's centre is the mean energy of the middle 80% of its filled states, over all its element's atoms, and its marks are the means around their 10% and 90% points. Its count includes its share of the bonds, so a formally empty shell has one too.", "Energies are from the valence-band top, and states are counted down to −17 eV. A shell may have gaps between its marks, so its centre is a mean and needn't be a level. Weight in a distant band can pull a mark far out, and the centre too.", "The shares of the highest filled and the lowest empty state are means over any states that are degenerate with them. Those within 0.3 eV can differ, since a flatter band nearby can outweigh that state.", "The rest of the states lies in shells that aren't named, such as most elements' outer s, or in no orbital, as between the atoms. Most metals' empty p shells aren't projected on, so their neighbours' counts and shares take in part of that weight.", "The empty d shell of Ba is projected on for the shares, and not for the counts.", "The d shell of Ba is wide enough to take in part of the neighbours' states, so its weight in the filled states can be too high.", "These states are calculated without spin–orbit coupling, which would split Ba 5p."], "caution": "The crystal's structure or ground state is in some doubt; see the notes after the results.", "values": {"filled_shells": {"Ba 5p": {"electrons_per_atom": 6.0, "centre_eV": -13.13, "lower_mark_eV": -13.4, "upper_mark_eV": -12.7}, "Ti 3d": {"electrons_per_atom": 2.8, "centre_eV": -1.64, "lower_mark_eV": null, "upper_mark_eV": -1.1}, "P 3p": {"electrons_per_atom": 4.6, "centre_eV": -1.38, "lower_mark_eV": -2.3, "upper_mark_eV": -0.4}}, "shares_within_0.3_eV_of_the_valence_band_top_percent": {"P 3p": 82, "Ba 5d": 12, "Ti 3d": 1, "the rest": 5}, "shares_within_0.3_eV_of_the_conduction_band_bottom_percent": {"Ba 5d": 68, "Ti 3d": 21, "P 3p": 5, "the rest": 6}, "shares_of_the_highest_filled_state_percent": {"P 3p": 89, "Ba 5d": 6, "the rest": 5}, "shares_of_the_lowest_empty_state_percent": {"Ba 5d": 82, "Ti 3d": 10, "P 3p": 2, "the rest": 6}}, "structure": {"origin_choice": 2, "cell": {"a": 9.15, "c": 6.826}, "sites": [["Ba", "8g", 0.25, 0.0245, 0.5806], ["Ti", "2a", 0.75, 0.25, 0.75], ["P", "8g", 0.25, 0.5318, 0.0547]], "relaxed_in": "r²SCAN+rVV10", "starting_structure": "a calculated one from the Alexandria database"}, "ground_state": {"method": "r²SCAN+rVV10", "program": "our DFT code", "energy_above_hull_meV_per_atom": 25, "magnetic_order": "none"}, "notes_on_the_results": {"notes": ["Part of Ti 3d lies far down, among the s bands, which pull its lower mark down to −5.0 eV, so that isn't given as a value.", "The highest energy at which Ba 5p holds most of the states is −12.86 eV, and the next band begins 3.40 eV above that.", "The remaining notes are on the crystal's structure and ground state.", "The crystal lies 25 meV per atom above another structure of this formula, a measured one (COD 1536172) in space group P-43n.", "At its size, the gap in r²SCAN+rVV10 is typically 20 to 40% too narrow, by our tests, and can be under half the real one."]}, "run_times": {"this_property": ["Our DFT code, r²SCAN+rVV10 single point with density of states, 2 runs (18 atoms, 80 k-points, 288-point k-mesh for the density of states): 42 to 43 s each on 16 vCPUs (AMD EPYC).", "Of these, the runs added for the analysis of the shells (methods run: r²SCAN+rVV10) used 11 vCPU-minutes.", "Of these, the runs added for the analysis of the band edges (methods run: r²SCAN+rVV10) used 11 vCPU-minutes.", "A calculation may also rest on runs that weren't added for it."]}}